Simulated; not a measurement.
{"formula": "CaCr2Al10", "space_group": "P4/nmm", "property": "altermagnetism and spin splitting", "method": {"name": "r²SCAN", "program": "The DFT code and BoltzTraP2 26.3.1", "known_error": "Its classing of a given order agreed with a second analysis for all 137 antiferromagnets in our tests, and r²SCAN overstated the largest splitting by 40% in the one metal that we set against photoemission (Yang et al., arXiv:2405.12575)."}, "notes": ["A mean splitting is over a k-mesh with points where symmetry allows no splitting, which in our tests made it typically 5% too low, and can hide most of a small one.", "The search can miss an order that alternates from cell to cell, which would be no altermagnet. In our tests on 166 altermagnets that such a search had put below all other sorts of order, a missed one cut that lead by over 25% in a quarter of them, and lay below the altermagnet in two.", "The remaining notes are on the crystal's structure and ground state.", "r²SCAN puts the magnetic metals Cr, Fe and Co too low in energy beside many of their compounds, so one that has been made can seem unstable, most of all where that element is among its competing phases.", "r²SCAN can give a metal moments that are too large, or that the real one lacks, and can choose the wrong order."], "structure": {"origin_choice": 2, "cell": {"a": 12.91, "c": 5.185}, "sites": [["Ca", "2a", 0.75, 0.25, 0], ["Ca", "2c", 0.25, 0.25, 0.4873], ["Cr", "8i", 0.25, 0.5091, 0.7501], ["Al", "8g", 0.0753, 0.9247, 0], ["Al", "8h", 0.136, 0.864, 0.5], ["Al", "8i", 0.25, 0.0085, 0.2523], ["Al", "8j", 0.0758, 0.0758, 0.5183], ["Al", "8j", 0.1397, 0.1397, 0.9748]], "relaxed_in": "r²SCAN", "starting_structure": "a calculated one from the Materials Project"}, "values": {"is_altermagnet": true, "largest_spin_moment_within_a_sphere_μB": 2.4, "wave_type": "d", "mean_splitting_in_the_top_1_eV_of_filled_states_eV": 0.046, "mean_splitting_in_the_bottom_1_eV_of_empty_states_eV": 0.054, "largest_splitting_in_those_filled_states_eV": 0.439, "largest_spin_polarisation_of_a_current_percent": 37, "is_clearly_below_other_sorts_of_order": null, "best_other_order_less_best_altermagnet_meV_per_magnetic_atom": 13}, "ground_state": {"method": "r²SCAN", "program": "dft", "energy_above_hull_meV_per_atom": 16, "magnetic_order": "antiferromagnetic"}, "notes_on_the_results": {"notes": ["In the calculated order, spins are opposed in all of the Cr–Cr pairs at 4.73 Å and in all at 5.11 Å. The real crystal's pattern can be another.", "It is an altermagnet, of d-wave type. No translation or inversion takes one spin's atoms to the other's, but a fourfold rotation does. So the two spins' bands are split, with a sign that changes across two surfaces through Γ. Of the orders that were searched, the best that isn't an altermagnet lies 13 meV per Cr higher. That compares the best order of each sort on the structure and k-points of the search's rougher runs, and so leaves out what each gains by relaxing. Some planes of its magnetic atoms lie 4.7 Å apart, and with the spins reversed in every other period across those it would be no altermagnet. With no atom moved, that order lies 36 meV per Cr higher. The energy that is given for the best other order counts that one too.", "The splittings leave out spin–orbit coupling, and are between each band and the same band of the other spin at its k-point. The largest splitting found in the top 1 eV of the filled states is 0.44 eV, between −0.07 and +0.37 eV from the Fermi level, at R. Bands are paired in order of energy, which understates a splitting where they cross. By BoltzTraP2, at 300 K and with one relaxation time for both spins, a current is polarised by up to 37%, one way along [0 1 0] and the other way along [1 0 0].", "The remaining notes are on the crystal's structure and ground state.", "Against the structure on which the magnetic orders were first compared, the lowest one's relaxation shifts atoms by up to 0.06 Å."]}, "run_times": {"this_property": ["BoltzTraP2, band interpolation and Boltzmann transport for one spin (52 atoms, 20 bands, 64 irreducible k-points): 2 s on 16 vCPUs (Intel Xeon).", "r²SCAN single point, 2 runs (spin-polarised): 33 s (52 atoms, 40 k-points) and 46 s (104 atoms, 20 k-points) on 16 vCPUs (AMD EPYC).", "Together these used 22 vCPU-minutes."]}}